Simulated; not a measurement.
{"formula": "Cu2InGaTe4", "space_group": "I-42m", "property": "Seebeck coefficient against doping and temperature", "of": {"carriers": "electrons"}, "method": {"name": "Boltzmann equation at a constant relaxation time, on r²SCAN's bands with spin–orbit coupling and without rVV10", "program": "The DFT code and BoltzTraP2 26.3.1", "known_error": "In our tests on six undoped semimetals at 300 K, it had the wrong sign in four, and missed the measured coefficients by 9 to 177 μV/K. In later tests with the DFT code on ScAs and WSi₂, whose bands overlap by over 1 eV, it had the right signs, and missed their small coefficients by up to 7 μV/K. In our tests on 18 doped crystals with gaps under 1 eV in r²SCAN, it missed 76 measured coefficients by 24 μV/K in the median, and nine in ten by under 100."}, "notes": ["BoltzTraP2 interpolated the bands from 176 k-points that symmetry leaves distinct, and misses further points near the edges by about 1 meV.", "The undoped values hang on the gap, and the coefficient above all on the assumption that electrons and holes have the same relaxation time.", "Each mass is that of one parabolic band with as many electrons and the same conductivity or Seebeck coefficient. Those are of the electrons alone, and count the undoped crystal's own among them.", "The values without an axis are for grains of all orientations side by side.", "While one sign of carrier conducts, the coefficient depends on how the relaxation time changes with energy, and not on its length. The second set of values has scattering in proportion to the density of states, which in doped crystals missed measurements by more, nearly always falling short, and sometimes had the wrong sign.", "Doping only moves the Fermi level in the static crystal's bands, which is crude at 10²¹ per cm³. Phonon drag and polarons are left out, and whether the crystal can be so doped or so heated isn't calculated.", "The remaining notes are on the crystal's structure and ground state.", "The ground state's two gaps alone don't show whether spin–orbit coupling has inverted the bands.", "r²SCAN+rVV10 puts Cu's and Ag's filled d levels too high, so such a compound's gap is typically 0.6 to 1.1 eV too narrow, and can close.", "With spin–orbit coupling a gap in r²SCAN+rVV10 is usually too narrow, unless the bands are inverted, so it needn't be nearer the real one than the gap without."], "caution": "Some of these results are doubtful; see the notes after them.", "structure": {"cell": {"a": 6.108, "c": 12.145}, "sites": [["Cu", "4d", 0, 0.5, 0.25], ["In", "2a", 0, 0, 0], ["Ga", "2b", 0, 0, 0.5], ["Te", "8i", 0.2376, 0.2376, 0.3631]], "relaxed_in": "r²SCAN+rVV10", "starting_structure": "a calculated one from the Alexandria database"}, "values": {"net_doping_per_cm3": [1e+18, 1e+19, 1e+20, 1e+21], "seebeck_coefficient_microvolt_per_K": {"300 K": [-275, -158, -48, null], "600 K": [-122, -189, -95, null], "900 K": [-94, -133, -133, null]}, "seebeck_coefficient_with_scattering_by_density_of_states_microvolt_per_K": {"300 K": [-254, -110, -18, null], "600 K": [-174, -157, -42, null], "900 K": [-140, -139, -66, null]}, "seebeck_coefficient_by_axis_microvolt_per_K": {"a": {"300 K": [-280, -159, -49, null], "600 K": [-133, -194, -96, null], "900 K": [-104, -141, -135, null]}, "c": {"300 K": [-262, -155, -47, null], "600 K": [-96, -179, -93, null], "900 K": [-69, -113, -127, null]}}, "conductivity_over_relaxation_time_1e18_per_ohm_m_s": {"300 K": [0.18, 1.5, 13, null], "600 K": [1.0, 1.8, 13, null], "900 K": [2.9, 3.3, 12, null]}, "conductivity_over_relaxation_time_by_axis_1e18_per_ohm_m_s": {"a": {"300 K": [0.19, 1.6, 14, null], "600 K": [1.1, 1.9, 13, null], "900 K": [3.0, 3.5, 13, null]}, "c": {"300 K": [0.17, 1.3, 11, null], "600 K": [0.97, 1.6, 11, null], "900 K": [2.6, 3.0, 10, null]}}, "undoped_seebeck_coefficient_microvolt_per_K": {"300 K": -138, "600 K": -102, "900 K": -88}, "undoped_seebeck_coefficient_with_scattering_by_density_of_states_microvolt_per_K": {"300 K": -246, "600 K": -171, "900 K": -140}, "undoped_seebeck_coefficient_by_axis_microvolt_per_K": {"a": {"300 K": -153, "600 K": -115, "900 K": -99}, "c": {"300 K": -106, "600 K": -75, "900 K": -63}}, "undoped_conductivity_over_relaxation_time_1e18_per_ohm_m_s": {"300 K": 0.094, "600 K": 1.0, "900 K": 2.9}, "undoped_conductivity_over_relaxation_time_by_axis_1e18_per_ohm_m_s": {"a": {"300 K": 0.096, "600 K": 1.0, "900 K": 3.0}, "c": {"300 K": 0.09, "600 K": 0.93, "900 K": 2.6}}, "undoped_carriers_of_each_sign_per_cm3": {"300 K": 4.4e+17, "600 K": 5e+18, "900 K": 1.6e+19}, "fermi_level_above_the_conduction_band_bottom_eV": {"300 K": [-0.03, 0.05, 0.23, null], "600 K": [-0.03, 0.02, 0.21, null], "900 K": [-0.02, 0.01, 0.19, null]}, "conductivity_mass_in_electron_masses": {"300 K": [0.19, 0.19, 0.22, null], "600 K": [0.2, 0.2, 0.22, null], "900 K": [0.22, 0.22, 0.24, null]}, "seebeck_mass_in_electron_masses": {"300 K": [0.3, 0.31, 0.35, null], "600 K": [0.32, 0.32, 0.36, null], "900 K": [0.35, 0.35, 0.39, null]}, "highest_power_factor_over_relaxation_time_1e10_W_per_m_K2_s": {"300 K": 3.9, "600 K": 11, "900 K": 23}, "doping_at_that_power_factor_per_cm3": {"300 K": 2e+19, "600 K": 7e+19, "900 K": 3e+20}, "seebeck_coefficient_at_that_power_factor_microvolt_per_K": {"300 K": -117, "600 K": -115, "900 K": -86}, "with_a_coefficient_of_at_least_100_microvolt_per_K": {"highest_power_factor_over_relaxation_time_1e10_W_per_m_K2_s": {"900 K": 22}, "doping_at_that_power_factor_per_cm3": {"900 K": 2e+20}, "seebeck_coefficient_at_that_power_factor_microvolt_per_K": {"900 K": -101}}, "gap_of_these_bands_eV": 0.13}, "ground_state": {"method": "r²SCAN+rVV10", "program": "dft", "energy_above_hull_meV_per_atom": 4, "magnetic_order": "none"}, "notes_on_the_results": {"notes": ["The undoped crystal's own electrons and holes change the coefficient by 10 μV/K or more up to 10¹⁸ per cm³ at 300 K, up to 10¹⁹ at 600 K and up to 10¹⁹ at 900 K, and the second set's often at heavier doping and lower temperature too. Those values hang on the gap, and on giving electrons and holes the same relaxation time. r²SCAN usually makes a gap too narrow. HSE06 gives these bands a gap of 0.62 eV.", "The bands have a gap of 0.13 eV, against a gap of 0.31 eV without spin–orbit coupling. A narrow gap or an overlap can change much with the method, and these results with it.", "Within 0.3 eV of their bottom, the conduction bands have minima at the zone-boundary point k = (0.5, 0.5, 0) (2 valleys) and at Γ (one valley, 0.04 eV higher). Here k is in the reciprocal axes of the conventional cell. Valleys with a barrier of under 15 meV between them count as one.", "A null Seebeck coefficient at one doping is where the Fermi level would lie over 0.5 eV beyond the gap, which wasn't calculated.", "The highest power factor is sought among the dopings of 10¹⁷ to 10²¹ per cm³ that give the coefficient the carriers' own sign, and leave the Fermi level within 0.5 eV of the gap. At 900 K its coefficient is under 100 μV/K in size, so the carriers' own conduction of heat would leave a poor thermoelectric."]}, "run_times": {"this_property": ["r²SCAN single point, 2 runs (8 atoms): 16 s (75 k-points) and 24 s (200 k-points) on 4 vCPUs (AMD EPYC).", "r²SCAN single point with band energies, 3 runs (8 atoms, 5×5×5 k-mesh): from 15 s (bands at 3 k-points) to 41 s (bands at 70 k-points) on 4 vCPUs (AMD EPYC), summing to 74 s.", "r²SCAN+SOC single point with band energies, 4 runs (8 atoms, 75 k-points): from 22 s (bands at 27 k-points) to 45 s (bands at 71 k-points) on 16 vCPUs (AMD EPYC), summing to 2.1 min.", "BoltzTraP2, band interpolation and Boltzmann transport (8 atoms, 10 bands, 176 irreducible k-points): 9 s on 4 vCPUs (AMD EPYC).", "BoltzTraP2, band interpolation and search for valleys (8 atoms, 10 bands, 176 irreducible k-points): 8 s on 4 vCPUs (AMD EPYC).", "Together these used 43 vCPU-minutes."]}}